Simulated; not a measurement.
{"formula": "Ba2YTaO6", "space_group": "Fm-3m", "property": "the electronic and static permittivities, Born charges and optical vibrations at Γ", "method": {"name": "the dielectric response, starting from the crystal as relaxed in HSE06+D3", "program": "our DFT code", "run_in": "HSE06+D3", "as_run": ["Our DFT code calculated the response to a field and the vibrations at Γ by perturbation theory in HSE06+D3, for the relaxed crystal."], "by_quantity": ["birefringence: HSE06+D3, of the electrons alone, at long wavelengths; in size", "refractive index: HSE06+D3, of the electrons alone, at long wavelengths"], "in_general": "Perturbation theory gives the electronic permittivity and, except in most magnets, the Born charges. Where it can't take the ground state's functional, another stands in. Harmonic vibrations give the ions' part. Against measurements, r²SCAN's electronic permittivity was typically 5% off (HSE06's 2%), at worst 31% high or 66% low, and the top frequency 3%. Across 120 crystals, r²SCAN's static permittivity was typically 4% off below 20, and 21% above. Our DFT code gives the electrons' response and force constants. A repeat uses VASP. Our own scripts take slopes where runs give only forces or Berry phases, impose symmetry and sum rules, find the modes, and apply Gonze and Lee's formulas."}, "notes": ["Our DFT code calculated the response to a field and the vibrations at Γ by perturbation theory in HSE06+D3, for the relaxed crystal."], "caution": "Some of these results are doubtful; see the notes after them.", "values": {"electronic_permittivity": 4.07, "static_permittivity": null, "refractive_index": 2.018, "birefringence": 0, "lowest_optical_vibration_at_Γ_in_cm⁻¹": -92, "highest_vibration_at_Γ_without_the_longitudinal_shift_in_cm⁻¹": 863, "highest_vibration_at_Γ_with_the_longitudinal_shift_in_cm⁻¹": 863}, "structure": {"cell": {"a": 8.374}, "sites": [["Ba", "8c", 0.25, 0.25, 0.25], ["Y", "4a", 0, 0, 0], ["Ta", "4b", 0.5, 0.5, 0.5], ["O", "24e", 0.2638, 0, 0]], "relaxed_in": "HSE06+D3", "starting_structure": "a calculated one from the Materials Project"}, "notes_on_the_results": {"notes": ["Electronic permittivity ε∞, with the ions held: 4.07. Well below the gap and above the vibrations, the mean gives a refractive index of 2.018.", "Born charges in e, as means over directions: Ba +2.75, Y +4.55, Ta +6.57, O −2.77 (principal values −4.43, −1.94 and −1.94).", "The static permittivity is too unsure to count as a result. A vibration at Γ is imaginary, at 92i cm⁻¹, so in HSE06+D3 the crystal would distort, unless zero-point motion or heat holds it. The ions' response holds only at a minimum. Moving the atoms along the vibration at 92i cm⁻¹ would lower the space group to I4/m, R-3 or C2/m, or further, depending on how its components are combined. As calculated, the static permittivity would be 41.8.", "Optical vibrations at Γ, without the longitudinal shift, in cm⁻¹: 92i (×3), 93* (×3), 96 (×3), 185 (×3), 211* (×3), 271* (×3), 385 (×3), 566* (×3), 610 (×2), 863. Those marked * are infrared-active. The lowest one's kinetic energy is 100% O, and the highest one's 100% O. With the field that a long polar wave brings, the polar vibrations reach 733 cm⁻¹ at most, so the highest frequency is still the 863 of one that isn't polar."], "on_the_method": {"caveats": ["The static permittivity is too unsure to count as a result. A vibration at Γ is imaginary, at 92i cm⁻¹, so in HSE06+D3 the crystal would distort, unless zero-point motion or heat holds it."]}}, "run_times": {"this_calculation": ["Our DFT code, HSE06+D3 DFPT Γ-point phonons with their ground state (10 atoms, 4×4×4 k-mesh): 98 s on 16 vCPUs (AMD EPYC).", "Our DFT code, HSE06 single point (10 atoms, 16 k-points): 5 s on 16 vCPUs (AMD EPYC).", "Our DFT code, HSE06 DFPT permittivity and Born charges with their ground state (10 atoms, 16 k-points, 32-point k-mesh for the field's response in a reduced basis, 2×2×2 k-mesh for the exact exchange in that response): 3.1 min on 16 vCPUs (AMD EPYC).", "Together these used 78 vCPU-minutes."]}}